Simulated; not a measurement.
{"formula": "TiGe2", "space_group": "Cmcm", "property": "surface energy and work function", "of": {"face": "(0 1 0)", "termination": "Ge, with Ti at 0.65 Å beneath it as cut"}, "method": {"name": "r²SCAN on a slab", "program": "dft", "known_error": "In our r²SCAN tests, work functions were 0.2 eV too low on average and up to 0.7 (37 faces of 16 crystals), and five elements' mean surface energies within 21% of measurement; compounds' are untested."}, "notes": ["The surface stress is rough: in our test on one face of a metal, it went from 0.8 to 1.9 N/m with the mesh and the thickness.", "The cut breaks 29.8 Ti–Ge (3.02 Å) and 14.9 Ge–Ge (2.54 Å) bonds per nm², for the two new faces together.", "The slab is bare and stoichiometric. A learned potential (PET-OMat) chose its cut and starting positions, from which r²SCAN relaxed it. A reconstruction may have been missed, and no other thickness was tried."], "values": {"surface_energy_J_per_m2": 1.25, "work_function_eV": 4.24, "tensile_surface_stress_averaged_over_directions_N_per_m": 1.9, "outer_atoms_move_out_from_slab_middle_A": {"Ge": -0.06}}, "structure": {"cell": {"a": 3.657, "b": 14.356, "c": 3.674}, "sites": [["Ti", "4c", 0, 0.1063, 0.25], ["Ge", "4c", 0, 0.4387, 0.25], ["Ge", "4c", 0, 0.7497, 0.25]], "relaxed_in": "r²SCAN", "starting_structure": "a calculated one from the Open Quantum Materials Database", "slab": {"atoms": 12, "thickness_A": 14.4, "surface_cell": {"a": 3.66, "b": 3.67, "gamma": 90.0}}}, "ground_state": {"method": "r²SCAN", "program": "dft", "energy_above_hull_meV_per_atom": 39, "magnetic_order": "none"}, "run_times": {"this_property": ["The learned potential PET-OMat, first guess at the structure, which DFT may not use (6 atoms): 12 s on 4 vCPUs (Intel Xeon).", "The learned potential PET-OMat, screening and relaxations of candidate slabs, 3 runs (at most 112 atoms): from 30 s (1 face) to 1.8 min (13 faces) on 16 vCPUs (AMD EPYC), summing to 3.0 min.", "r²SCAN relaxation in a fixed cell, 4 runs (cell with vacuum): from 12 s (12 atoms, 100 k-points, 4 steps) to 1.8 min (48 atoms, 30 k-points, 6 steps) on 16 vCPUs (AMD EPYC), summing to 3.0 min.", "r²SCAN single point, 7 runs: from 13 s (6 atoms, 2,160 k-points) to 72 s (48 atoms, 60 k-points, cell with vacuum) on 16 vCPUs (AMD EPYC), summing to 3.8 min.", "r²SCAN single point (12 atoms, 225 k-points, cell with vacuum): 38 s on 4 vCPUs (AMD EPYC).", "Together these used 2.7 vCPU-hours.", "These runs were for 4 cuts of its faces together."]}}